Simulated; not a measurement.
{"formula": "PrY3V4O16", "space_group": "C222", "property": "effective masses", "method": {"name": "r²SCAN without spin–orbit coupling or phonons, as the bare bands' conductivity masses, averaged over each edge's carriers at 300 K", "program": "Our DFT code and BoltzTraP2 26.3.1"}, "notes": ["A carrier's mass is the harmonic mean over directions.", "The distance to the next band is the least at one k-point, among the states within 0.1 eV of the edge.", "Real 4f levels, which are left out, can lie within the gap, and then take the place of a band edge.", "The calculated cell is nearly 2 copies of a smaller one. That folds the bands, so the next band can be the same one, brought from another wavevector.", "The remaining notes are on the crystal's structure and ground state.", "Pr is calculated as trivalent, with its 4f electrons held in the core, so their moment and levels are left out. Its PAW file is pslibrary's, regenerated with an added f projector that was set by agreement with VASP.", "Pr's filled 4f level can really lie above the anions' bands, and narrow the gap greatly.", "The gap in r²SCAN is usually too narrow, unless a real 4f level lies inside it."], "caution": "Some of these results are doubtful; see the notes after them.", "values": {"electron_mass_mₑ": 1.2, "electron_masses_by_direction_mₑ": {"along a": 1.0, "along c": 1.4, "along b": 1.4}, "electron_density_of_states_mass_mₑ": 1.2, "effective_density_of_conduction_states_at_300_K_per_cm3": 3.3e+19, "distance_to_the_next_conduction_band_eV": 0.35, "hole_mass_mₑ": 4.8, "hole_masses_by_direction_mₑ": {"along b": 3.6, "along c": 4.7, "along a": 7.4}, "hole_density_of_states_mass_mₑ": 6.4, "effective_density_of_valence_states_at_300_K_per_cm3": 4.1e+20, "distance_to_the_next_valence_band_eV": 0.02}, "structure": {"cell": {"a": 6.334, "b": 10.165, "c": 10.206}, "sites": [["Pr", "2a", 0, 0, 0], ["Y", "2c", 0.5, 0, 0.5], ["Y", "4k", 0.25, 0.25, 0.2541], ["V", "2b", 0, 0.5, 0], ["V", "2d", 0, 0, 0.5], ["V", "4k", 0.25, 0.25, 0.7419], ["O", "8l", 0.075, 0.1614, 0.8328], ["O", "8l", 0.0764, 0.3425, 0.6528], ["O", "8l", 0.1671, 0.4066, 0.0929], ["O", "8l", 0.1723, 0.0914, 0.4087]], "relaxed_in": "r²SCAN", "starting_structure": "a guess, made by putting other elements into another crystal's structure, and relaxing or resizing it with learned potentials"}, "ground_state": {"method": "r²SCAN", "program": "our DFT code", "energy_above_hull_meV_per_atom": 6, "magnetic_order_without_4f_moments": "none"}, "notes_on_the_results": {"on_the_method": {"known_error": "We have no test on bands as narrow as its holes', whose masses depend strongly on the functional, and whose real carriers often hop as small polarons."}}, "run_times": {"this_property": ["Our DFT code, r²SCAN single point with band energies, 5 runs (24 atoms, 32 k-points): from 9 s (bands at 40 k-points) to 96 s (bands at 320 k-points) on 16 vCPUs, summing to 4.1 min.", "Our DFT code, r²SCAN single point with band energies (24 atoms, 32 k-points, bands at 1 k-point): 22 s on 4 vCPUs (Intel Xeon).", "BoltzTraP2, band interpolation and Boltzmann transport (24 atoms, 10 bands, 486 irreducible k-points): 7 s on 4 vCPUs (Intel Xeon).", "Together these used 68 vCPU-minutes."]}}